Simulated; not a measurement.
{"formula": "Y2ScMgO", "space_group": "P4/mmm", "property": "plasma frequency and Fermi velocity", "method": {"name": "r²SCAN", "program": "The DFT code and BoltzTraP2 26.3.1", "known_error": "In our tests on 28 metals, its plasma frequencies missed the measured ones by 13% in the median and were mostly too high, most of all in the magnets Fe and FeSn, at 1.7 and 2.6 times the measured."}, "notes": ["BoltzTraP2 interpolated the bands from 189 irreducible k-points. The sums over the Fermi surface are at 300 K, without spin–orbit coupling. The plasma frequency is Drude's, unscreened. All electrons are taken to have one mean free path λ, which isn't calculated. Correlations that make electrons heavier are left out."], "structure": {"cell": {"a": 4.87, "c": 4.442}, "sites": [["Y", "2e", 0, 0.5, 0.5], ["Sc", "1a", 0, 0, 0], ["Mg", "1c", 0.5, 0.5, 0], ["O", "1b", 0, 0, 0.5]], "relaxed_in": "r²SCAN", "starting_structure": "a calculated one from the Alexandria database"}, "values": {"plasma_frequency_eV": 2.97, "rms_fermi_velocity_1e5_m_per_s": 3.11, "resistivity_times_mean_free_path_1e-16_ohm_m2": 18.3, "lowest_plasma_frequency_eV": 2.86, "highest_plasma_frequency_eV": 3.03, "resistivity_times_mean_free_path_along_best_axis_1e-16_ohm_m2": 17.6, "resistivity_times_mean_free_path_along_worst_axis_1e-16_ohm_m2": 20.1}, "ground_state": {"method": "r²SCAN", "program": "dft", "energy_above_hull_meV_per_atom": 35, "magnetic_order": "none"}, "notes_on_the_results": {"notes": ["The plasma frequency is 3.03 eV in the ab plane and 2.86 along c, with a root mean square of 2.97. On their own k-mesh, these sums have 0.74 states per eV and atom at the Fermi level.", "The resistivity times λ is 17.6 × 10⁻¹⁶ Ω m² in the ab plane and 20.1 along c, with a harmonic mean of 18.3."]}, "run_times": {"this_property": ["r²SCAN single point with band energies, 3 runs (5 atoms, 384 k-points): from 7 s (bands at 80 k-points) to 14 s (bands at 320 k-points) on 4 vCPUs (AMD EPYC), summing to 30 s.", "BoltzTraP2, band interpolation and Boltzmann transport, 2 runs (5 atoms): 3 s (5 bands, 80 irreducible k-points) and 4 s (4 bands, 189 irreducible k-points) on 4 vCPUs (AMD EPYC).", "Together these used 2.5 vCPU-minutes."]}}